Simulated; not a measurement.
{"formula": "Y6GaS4", "space_group": "Cmcm", "property": "orbital make-up of the electronic states", "method": {"name": "r²SCAN, with Löwdin's projections of the states", "program": "our DFT code", "known_error": "In our tests on 61 crystals, our DFT code and VASP agreed within 0.05 eV on a centre and 1 point on a share nine times in ten, but another choice of orbitals often changes a share by 10 to 60% of itself, and typically moves a centre by 0.1 eV, or by 0.3 for an early metal's d and 0.7 for a metal's p."}, "notes": ["Our DFT code projects the states on free atoms' orbitals, made orthogonal by Löwdin's method, and our own script averages over energy, so counts and shares are approximate.", "A shell's centre is the mean energy of the middle 80% of its filled states, over all its element's atoms, and its marks are the means around their 10% and 90% points. Its count includes its share of the bonds, so a formally empty shell has one too.", "Energies are from the Fermi level, and states are counted down to −17 eV. A shell may have gaps between its marks, so its centre is a mean and needn't be a level. Weight in a distant band can pull a mark far out, and the centre too.", "Densities of states are of both spins, and are converged to about 5%, except beside narrow peaks and in dips. Those at the Fermi level are averaged over about 0.1 eV, so beside a steep edge they take in its tail.", "The rest of the states lies in shells that aren't named, such as most elements' outer s, or in no orbital, as between the atoms. Most metals' empty p shells aren't projected on, so their neighbours' counts and shares take in part of that weight.", "The d shell of Y is wide enough to take in part of the neighbours' states, so its weight in the filled states and at the Fermi level can be too high."], "structure": {"cell": {"a": 3.906, "b": 12.965, "c": 19.953}, "sites": [["Y", "4a", 0, 0, 0], ["Y", "4c", 0, 0.1642, 0.25], ["Y", "8f", 0, 0.2725, 0.5854], ["Y", "8f", 0, 0.454, 0.1632], ["Ga", "4c", 0, 0.8348, 0.25], ["S", "8f", 0, 0.0906, 0.1229], ["S", "8f", 0, 0.3619, 0.0399]], "relaxed_in": "r²SCAN", "starting_structure": "a calculated one from the Alexandria database"}, "values": {"filled_shells": {"Y 4d": {"electrons_per_atom": 2.1, "centre_eV": -3.05, "lower_mark_eV": null, "upper_mark_eV": -0.3}, "Ga 4s": {"electrons_per_atom": 1.2, "centre_eV": -6.18, "lower_mark_eV": -7.0, "upper_mark_eV": -5.1}, "Ga 4p": {"electrons_per_atom": 2.6, "centre_eV": -1.63, "lower_mark_eV": -2.8, "upper_mark_eV": -0.8}, "S 3p": {"electrons_per_atom": 4.6, "centre_eV": -5.4, "lower_mark_eV": -6.4, "upper_mark_eV": -4.7}}, "states_at_the_fermi_level_per_eV_per_atom": 0.49, "mean_states_per_eV_per_atom_in_ranges_from_the_fermi_level": {"−1.5 to 0 eV": 0.42, "−0.3 to 0 eV": 0.56, "0 to 0.3 eV": 0.47, "0 to 1.5 eV": 0.55}, "shares_at_the_fermi_level_percent": {"Y 4d": 82, "S 3p": 4, "Ga 4p": 4, "the rest": 10}, "states_at_the_fermi_level_per_eV_per_atom_of_its_element": {"Y 4d": 0.73, "Ga 4s": 0.016, "Ga 4p": 0.21, "S 3p": 0.054}}, "ground_state": {"method": "r²SCAN", "program": "our DFT code", "energy_above_hull_meV_per_atom": 0, "magnetic_order": "none"}, "notes_on_the_results": {"notes": ["Part of Y 4d lies far down, among the s bands, which pull its lower mark down to −9.4 eV, so that isn't given as a value.", "Within 1.5 eV of the Fermi level the density of states, per eV and atom and averaged over about 0.1 eV, is highest (0.69) at +0.40 eV. Within 1.5 eV of the Fermi level it is lowest (0.30) at −0.95 eV."]}, "run_times": {"this_property": ["Our DFT code, r²SCAN single point with density of states (22 atoms, 300 k-points, 1,296-point k-mesh for the density of states): 2.2 min on 16 vCPUs (AMD EPYC)."]}}